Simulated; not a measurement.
{"formula": "Cs3NaOs2O8", "space_group": "P-3m1", "property": "band gap", "method": {"name": "HSE06, without phonons or spin–orbit coupling", "program": "dft", "known_error": "In our one test on a magnet of a 4d or 5d metal HSE06's gap was about 2 eV wider than the measured one, and in 44 magnetic insulators of 3d metals it missed by 0.7 eV on average."}, "notes": ["Whether the gap is direct is judged in the zone of the magnetic cell, which is twice as large as the crystal's primitive cell and folds its bands.", "Spin–orbit coupling, which is left out, may change this gap.", "An atomic sphere holds only a third to three quarters of a 4d or 5d ion's spin.", "The remaining notes are on the crystal's structure and ground state.", "The magnetic orders were compared without spin–orbit coupling, which is strong on Os, and can change which is lowest.", "r²SCAN can choose the wrong magnetic order, or give one to a crystal that really has none."], "values": {"band_gap_eV": 2.47, "gap_type": "indirect", "least_direct_gap_eV": 2.52, "band_gap_with_spin_orbit_eV": null, "sizes_of_the_largest_moments_within_atomic_spheres_μB": {"Os": 0.69, "O": 0.18}}, "structure": {"cell": {"a": 6.291, "c": 8.303}, "sites": [["Cs", "1a", 0, 0, 0], ["Cs", "2d", "1/3", "2/3", 0.3386], ["Na", "1b", 0, 0, 0.5], ["Os", "2d", "1/3", "2/3", 0.7731], ["O", "2d", "1/3", "2/3", 0.9858], ["O", "6i", 0.1807, 0.8193, 0.6883]], "relaxed_in": "r²SCAN", "starting_structure": "a calculated one, made by putting other elements into a structure from the Materials Project or the Crystallography Open Database and relaxing it with the learned potential PET-OMat"}, "ground_state": {"method": "r²SCAN", "program": "dft", "energy_above_hull_meV_per_atom": 38, "band_gap_eV": 1.27, "band_gap_with_spin_orbit_eV": 1.15, "magnetic_order": "antiferromagnetic"}, "notes_on_the_results": {"notes": ["HSE06 with spin–orbit coupling isn't set up here for magnets. The change that the coupling makes in r²SCAN would leave a gap of 2.35 eV, but what it does to this partly filled shell there needn't hold in HSE06."]}, "run_times": {"this_property": ["HSE06 single point with band energies (28 atoms, 18 k-points, bands at 7 k-points, spin-polarised): 94 s on 32 vCPUs (Intel Xeon)."]}}